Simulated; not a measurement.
{"material": "TiN(001) on Y₂O₃(110) (bixbyite structure)", "family": "metal films on oxides and halides", "design": {"metal": "TiN(001)", "substrate": "Y2O3(110)"}, "interface": "TiN(001) on Y₂O₃(110) (bixbyite structure)", "metal_structure": "rock salt", "model": "A clean film on a clean face, at 0 K. It is strained to a common cell with at least six of its atoms to a layer, and never to a smaller one or a multiple of that, even where the two lattices match, so it usually meets the face at many different sites. The work of adhesion is the work to part them, or twice the metal's surface energy if that is less. The contact angle follows from it by the Young–Dupré equation.", "method": "r²SCAN+rVV10 with PAW at 450 eV, in the DFT code. The learned potential PET-MAD searched for the face's reconstruction and the film's placing, and DFT relaxed the lowest that it found, with the ceramic's lower half held and the film's outer layers rigid. There is no dipole correction. Each material's crystal and surface energy, and an insulator's band edges, were calculated once beforehand, and aren't among this design's timed runs.", "check_against_measurements": {"summary": "The work of adhesion was compared with published wetting, mostly read at second hand (Harding 1970, Ogino 1973, Li 1992, Gladkikh 2015, and others). Nearly all is of liquid drops, whose works were divided by 0.78, the median ratio of the liquids' measured tensions to the calculated surface energies. On 46 pairs, changes were 0.73 J/m² off, against 0.84 for predicting none, but changes of substrate alone were no better than predicting none, and Fe, Co and Ni on silica came out about 1 J/m² too low. So the least change is supported only for a change of metal. A single contact angle, fitted to all pairs, does better, at 0.60. Pairs that reacted in the laboratory were left out, though some are allowed here, such as Ti on MgO. The angle was not scored, and the height and the barrier are unchecked. Three pairs that were found later, on Y₂O₃ and BaTiO₃, were missed by 0.4 to 0.6 J/m², and leave those figures nearly as they are. Only 16 of the listed crystals were compared, so the rest are unchecked, as are films of Sb, Bi and compounds.", "properties": {"work of adhesion": {"bar": "missed, with an error in a change of 0.73 J/m² where at most 0.45 was allowed, and 73% of signs right where 80% were needed", "least_change_taken_as_resolved": "0.8 J/m²"}}, "failed": {"a work of adhesion's change between two substrates": "an error in a change of 0.68 J/m², against a bar of 0.45 and 0.60 for predicting no change"}}, "warnings": ["The film is perfectly ordered, and none of its elements is let gather at a face. Its contact angle is only formal."], "work_of_adhesion_J_per_m2": 1.17, "work_to_part_J_per_m2": 1.17, "work_to_part_before_sides_relax_J_per_m2": 1.45, "work_to_part_by_PET_MAD_J_per_m2": 0.92, "given_back_as_sides_relax_J_per_m2": {"film": 0.21, "ceramic": 0.07}, "contact_angle_degrees": 110, "metal_surface_energy_J_per_m2": 1.78, "ceramic_surface_energy_mean_of_both_faces_J_per_m2": 1.51, "first_layer_above_highest_ceramic_atom_angstrom": 2.19, "first_layer_to_nearest_ceramic_atom": {"N–O": {"least_angstrom": 2.77, "mean_angstrom": 2.93, "film_atoms": 9, "film_atoms_near_the_least": 8, "near_means_within_angstrom": 0.35}, "N–Y": {"least_angstrom": 2.36, "mean_angstrom": 3.13, "film_atoms": 9, "film_atoms_near_the_least": 2, "near_means_within_angstrom": 0.35}, "Ti–O": {"least_angstrom": 2.08, "mean_angstrom": 2.92, "film_atoms": 9, "film_atoms_near_the_least": 2, "near_means_within_angstrom": 0.35}, "Ti–Y": {"least_angstrom": 3.06, "mean_angstrom": 3.23, "film_atoms": 9, "film_atoms_near_the_least": 8, "near_means_within_angstrom": 0.35}}, "in_the_top_angstrom_of_a_cell_of_the_bare_face": "6 O and 4 Y", "area_angstrom2": 79.2, "film_principal_strains": [0.0226, -0.0359], "angle_as_laid_between_film_shortest_in_plane_bond_and_face_shortest_repeat_degrees": 27.2, "k_mesh": [3, 3, 1], "electron_barrier_with_HSE06_edges_eV": 1.64, "ceramic_HSE06_gap_on_its_mesh_eV": 5.69, "barrier_range_over_the_middle_atoms_eV": 0.19, "barrier_definition": "The bulk's HSE06 conduction edge, lined up on the electrostatic potential at the slab's middle atoms, less the slab's r²SCAN+rVV10 Fermi level. The range is the span of those atoms' line-ups. That span is between single sites of a thin, relaxed slab, and isn't the mean's error. In 173 test designs the innermost atoms alone moved the mean by at most about 0.25 eV.", "bulk_HSE06_and_r2SCAN_edges_seconds_on_16_CPUs": 275, "structure_relaxed_by_PET_MAD": {"cell_angstrom": [[-3.055, 8.641, 0.0], [-9.165, 0.0, 0.0], [0.0, 0.0, 33.271]], "elements": ["O", "Y", "O", "O", "Y", "Y", "O", "O", "Y", "O", "Y", "O", "O", "O", "Y", "Y", "O", "O", "O", "Y", "O", "Y", "O", "O", "Y", "Y", "O", "O", "Y", "O", "Y", "O", "O", "O", "Y", "Y", "O", "O", "O", "Y", "O", "Y", "O", "O", "Y", "Y", "O", "O", "Y", "O", "Y", "O", "O", "O", "Y", "Y", "O", "O", "O", "Y", "O", "Y", "O", "O", "Y", "Y", "O", "O", "Y", "O", "Y", "O", "O", "O", "Y", "Y", "O", "O", "O", "Y", "Ti", "Ti", "Ti", "Ti", "Ti", "Ti", "Ti", "Ti", "Ti", "N", "N", "N", "N", "N", "N", "N", "N", "N", "Ti", "Ti", "Ti", "Ti", "Ti", "Ti", "Ti", "Ti", "Ti", "N", "N", "N", "N", "N", "N", "N", "N", "N", "Ti", "Ti", "Ti", "Ti", "Ti", "Ti", "Ti", "Ti", "Ti", "N", "N", "N", "N", "N", "N", "N", "N", "N", "Ti", "Ti", "Ti", "Ti", "Ti", "Ti", "Ti", "Ti", "Ti", "N", "N", "N", "N", "N", "N", "N", "N", "N"], "positions_angstrom": [[-3.92, 4.39, 5.5], [-7.374, 8.434, 5.7], [-6.876, 6.312, 5.565], [-9.703, 2.736, 5.732], [-4.6, 6.423, 5.876], [-7.662, 2.129, 5.909], [-5.504, 1.663, 5.784], [-2.401, 6.682, 6.081], [-1.822, 4.477, 6.059], [-5.33, 8.624, 6.123], [-4.784, 3.307, 7.224], [-8.303, 0.817, 7.447], [-8.297, 7.821, 7.514], [-7.094, 3.423, 7.501], [-7.466, 5.655, 7.609], [-1.335, 1.385, 7.526], [-9.658, 5.267, 7.75], [-5.146, 5.54, 7.792], [-2.595, 3.245, 7.749], [-10.524, 7.386, 7.859], [-2.322, 0.101, 9.156], [-7.428, 2.013, 9.287], [-5.114, 2.201, 9.238], [-2.597, 6.333, 9.424], [-4.58, 0.002, 9.524], [-1.542, 4.313, 9.504], [-9.64, 2.306, 9.548], [-7.107, 6.431, 9.734], [-4.792, 6.62, 9.734], [-9.907, 8.563, 9.817], [-1.72, 1.218, 11.097], [-9.642, 5.394, 11.198], [-7.105, 3.055, 11.22], [-2.582, 3.374, 11.29], [-10.891, 7.281, 11.364], [-4.781, 2.96, 11.364], [-5.115, 5.175, 11.445], [-3.914, 0.801, 11.519], [-3.914, 7.835, 11.528], [-7.44, 5.26, 11.606], [-6.955, 0.001, 12.953], [-10.508, 4.184, 12.994], [-0.718, 1.931, 13.019], [-6.844, 6.781, 13.194], [-7.63, 2.158, 13.241], [-4.581, 6.474, 13.22], [-2.332, 6.16, 13.336], [-5.374, 2.385, 13.505], [-4.761, 0.136, 13.477], [-8.322, 4.3, 13.602], [-10.889, 7.698, 14.865], [-5.272, 5.101, 14.959], [-2.211, 3.535, 15.007], [-4.049, 7.795, 15.028], [-1.314, 1.365, 15.087], [-7.453, 5.649, 15.12], [-3.522, 0.939, 15.239], [-8.123, 1.29, 15.328], [-8.673, 7.565, 15.308], [-4.379, 3.086, 15.351], [-8.47, 4.415, 16.825], [-4.425, 6.34, 16.73], [-11.237, 6.465, 16.704], [-5.573, 2.001, 17.051], [-1.578, 4.297, 17.063], [-7.663, 8.549, 16.986], [-6.611, 6.573, 17.095], [-0.979, 2.128, 17.19], [-7.813, 2.268, 17.315], [-3.806, 4.249, 17.367], [-7.948, 5.54, 18.622], [-3.292, 1.544, 19.288], [-4.122, 7.413, 18.604], [-8.763, 7.602, 18.538], [-4.782, 3.021, 18.823], [-10.914, 7.293, 18.713], [-8.228, 0.81, 18.87], [-10.223, 5.24, 19.189], [-6.853, 3.663, 19.23], [-1.259, 0.828, 18.905], [-8.798, 9.448, 21.551], [-9.823, 12.362, 21.308], [-12.507, 11.424, 21.571], [-15.282, 10.41, 21.339], [-10.824, 15.304, 21.612], [-13.495, 14.179, 21.31], [-16.233, 13.374, 21.575], [-11.476, 8.591, 21.556], [-17.244, 16.143, 21.51], [-12.704, 16.209, 21.37], [-10.646, 10.462, 21.465], [-13.357, 9.486, 21.312], [-6.919, 8.49, 21.441], [-11.64, 13.331, 21.379], [-14.398, 12.346, 21.382], [-7.944, 11.42, 21.309], [-15.36, 15.239, 21.338], [-8.955, 14.314, 21.336], [-6.895, 8.54, 23.559], [-7.932, 11.407, 23.508], [-10.64, 10.47, 23.565], [-13.386, 9.486, 23.514], [-8.95, 14.274, 23.534], [-11.662, 13.32, 23.539], [-14.39, 12.36, 23.532], [-12.712, 16.185, 23.54], [-15.373, 15.239, 23.52], [-8.78, 9.48, 23.534], [-9.792, 12.372, 23.494], [-12.52, 11.404, 23.544], [-15.236, 10.446, 23.496], [-10.818, 15.246, 23.56], [-13.524, 14.269, 23.488], [-16.247, 13.325, 23.54], [-11.501, 8.534, 23.547], [-17.256, 16.198, 23.52], [-8.778, 9.484, 25.658], [-9.797, 12.364, 25.658], [-12.512, 11.404, 25.658], [-15.228, 10.444, 25.658], [-10.815, 15.245, 25.658], [-13.531, 14.285, 25.658], [-16.246, 13.325, 25.658], [-11.494, 8.524, 25.658], [-17.264, 16.205, 25.658], [-12.682, 16.205, 25.658], [-10.645, 10.444, 25.658], [-13.361, 9.484, 25.658], [-6.911, 8.524, 25.658], [-11.664, 13.325, 25.658], [-14.379, 12.364, 25.658], [-7.93, 11.404, 25.658], [-15.398, 15.245, 25.658], [-8.948, 14.285, 25.658], [-6.911, 8.524, 27.771], [-7.93, 11.404, 27.771], [-10.645, 10.444, 27.771], [-13.361, 9.484, 27.771], [-8.948, 14.285, 27.771], [-11.664, 13.325, 27.771], [-14.379, 12.364, 27.771], [-12.682, 16.205, 27.771], [-15.398, 15.245, 27.771], [-8.778, 9.484, 27.771], [-9.797, 12.364, 27.771], [-12.512, 11.404, 27.771], [-15.228, 10.444, 27.771], [-10.815, 15.245, 27.771], [-13.531, 14.285, 27.771], [-16.246, 13.325, 27.771], [-11.494, 8.524, 27.771], [-17.264, 16.205, 27.771]]}, "structure_relaxed_by_DFT": {"cell_angstrom": [[-3.055, 8.641, 0.0], [-9.165, 0.0, 0.0], [0.0, 0.0, 33.271]], "elements": ["O", "Y", "O", "O", "Y", "Y", "O", "O", "Y", "O", "Y", "O", "O", "O", "Y", "Y", "O", "O", "O", "Y", "O", "Y", "O", "O", "Y", "Y", "O", "O", "Y", "O", "Y", "O", "O", "O", "Y", "Y", "O", "O", "O", "Y", "O", "Y", "O", "O", "Y", "Y", "O", "O", "Y", "O", "Y", "O", "O", "O", "Y", "Y", "O", "O", "O", "Y", "O", "Y", "O", "O", "Y", "Y", "O", "O", "Y", "O", "Y", "O", "O", "O", "Y", "Y", "O", "O", "O", "Y", "Ti", "Ti", "Ti", "Ti", "Ti", "Ti", "Ti", "Ti", "Ti", "N", "N", "N", "N", "N", "N", "N", "N", "N", "Ti", "Ti", "Ti", "Ti", "Ti", "Ti", "Ti", "Ti", "Ti", "N", "N", "N", "N", "N", "N", "N", "N", "N", "Ti", "Ti", "Ti", "Ti", "Ti", "Ti", "Ti", "Ti", "Ti", "N", "N", "N", "N", "N", "N", "N", "N", "N", "Ti", "Ti", "Ti", "Ti", "Ti", "Ti", "Ti", "Ti", "Ti", "N", "N", "N", "N", "N", "N", "N", "N", "N"], "positions_angstrom": [[-3.92, 4.39, 5.5], [-7.374, 8.434, 5.7], [-6.876, 6.312, 5.565], [-9.703, 2.736, 5.732], [-4.6, 6.423, 5.876], [-7.662, 2.129, 5.909], [-5.504, 1.663, 5.784], [-2.401, 6.682, 6.081], [-1.822, 4.477, 6.059], [-5.33, 8.624, 6.123], [-4.784, 3.307, 7.224], [-8.303, 0.817, 7.447], [-8.297, 7.821, 7.514], [-7.094, 3.423, 7.501], [-7.466, 5.655, 7.609], [-1.335, 1.385, 7.526], [-9.658, 5.267, 7.75], [-5.146, 5.54, 7.792], [-2.595, 3.245, 7.749], [-10.524, 7.386, 7.859], [-2.322, 0.101, 9.156], [-7.428, 2.013, 9.287], [-5.114, 2.201, 9.238], [-2.597, 6.333, 9.424], [-4.58, 0.002, 9.524], [-1.542, 4.313, 9.504], [-9.64, 2.306, 9.548], [-7.107, 6.431, 9.734], [-4.792, 6.62, 9.734], [-9.907, 8.563, 9.817], [-1.72, 1.218, 11.097], [-9.642, 5.394, 11.198], [-7.105, 3.055, 11.22], [-2.582, 3.374, 11.29], [-10.891, 7.281, 11.364], [-4.781, 2.96, 11.364], [-5.115, 5.175, 11.445], [-3.914, 0.801, 11.519], [-3.914, 7.835, 11.528], [-7.44, 5.26, 11.606], [-6.965, 0.012, 12.916], [-10.501, 4.187, 12.988], [-0.712, 1.934, 12.98], [-6.846, 6.796, 13.157], [-7.632, 2.164, 13.249], [-4.585, 6.479, 13.226], [-2.329, 6.166, 13.311], [-5.378, 2.386, 13.469], [-4.772, 0.136, 13.501], [-8.32, 4.313, 13.569], [-10.882, 7.713, 14.852], [-5.281, 5.102, 14.915], [-2.223, 3.526, 14.942], [-4.061, 7.8, 15.002], [-1.323, 1.368, 15.058], [-7.468, 5.688, 15.108], [-3.518, 0.945, 15.204], [-8.149, 1.281, 15.284], [-8.68, 7.582, 15.276], [-4.39, 3.081, 15.32], [-8.475, 4.41, 16.731], [-4.437, 6.328, 16.693], [-11.27, 6.468, 16.65], [-5.625, 2.012, 16.933], [-1.576, 4.304, 16.995], [-7.599, 8.608, 17.079], [-6.614, 6.569, 17.046], [-0.976, 2.143, 17.134], [-7.827, 2.262, 17.295], [-3.805, 4.244, 17.297], [-7.966, 5.512, 18.556], [-3.486, 1.273, 18.837], [-4.179, 7.389, 18.579], [-8.796, 7.557, 18.474], [-4.778, 2.988, 18.732], [-10.947, 7.249, 18.686], [-8.274, 0.758, 18.822], [-10.215, 5.185, 19.049], [-6.879, 3.609, 19.081], [-1.336, 0.815, 18.816], [-8.806, 9.439, 21.374], [-9.833, 12.328, 21.159], [-12.526, 11.421, 21.394], [-15.298, 10.383, 21.282], [-10.845, 15.303, 21.428], [-13.502, 14.155, 21.2], [-16.248, 13.365, 21.379], [-11.496, 8.607, 21.369], [-17.245, 16.134, 21.31], [-12.724, 16.198, 21.23], [-10.656, 10.456, 21.337], [-13.386, 9.48, 21.169], [-6.937, 8.481, 21.3], [-11.65, 13.321, 21.233], [-14.409, 12.326, 21.235], [-7.952, 11.396, 21.148], [-15.367, 15.225, 21.188], [-8.962, 14.291, 21.19], [-6.912, 8.517, 23.402], [-7.945, 11.399, 23.314], [-10.649, 10.454, 23.411], [-13.393, 9.466, 23.324], [-8.959, 14.262, 23.366], [-11.668, 13.314, 23.374], [-14.404, 12.351, 23.374], [-12.731, 16.175, 23.372], [-15.388, 15.23, 23.353], [-8.796, 9.467, 23.372], [-9.809, 12.358, 23.343], [-12.532, 11.391, 23.377], [-15.249, 10.429, 23.355], [-10.83, 15.236, 23.393], [-13.54, 14.254, 23.348], [-16.259, 13.314, 23.367], [-11.514, 8.526, 23.381], [-17.273, 16.183, 23.354], [-8.794, 9.47, 25.497], [-9.812, 12.35, 25.497], [-12.528, 11.39, 25.497], [-15.243, 10.43, 25.497], [-10.83, 15.23, 25.497], [-13.546, 14.27, 25.497], [-16.262, 13.31, 25.497], [-11.509, 8.51, 25.497], [-17.28, 16.19, 25.497], [-12.697, 16.19, 25.497], [-10.66, 10.43, 25.497], [-13.376, 9.47, 25.497], [-6.926, 8.51, 25.497], [-11.679, 13.31, 25.497], [-14.394, 12.35, 25.497], [-7.945, 11.39, 25.497], [-15.413, 15.23, 25.497], [-8.963, 14.27, 25.497], [-6.927, 8.51, 27.61], [-7.945, 11.39, 27.61], [-10.66, 10.43, 27.61], [-13.376, 9.47, 27.61], [-8.963, 14.27, 27.61], [-11.679, 13.31, 27.61], [-14.394, 12.35, 27.61], [-12.697, 16.19, 27.61], [-15.413, 15.23, 27.61], [-8.794, 9.47, 27.61], [-9.812, 12.35, 27.61], [-12.528, 11.39, 27.61], [-15.243, 10.43, 27.61], [-10.83, 15.23, 27.61], [-13.546, 14.27, 27.61], [-16.262, 13.31, 27.61], [-11.509, 8.51, 27.61], [-17.28, 16.19, 27.61]]}, "run_times": ["search of a film's placings with PET-MAD (152 atoms): 115 s on 16 vCPUs (Intel Xeon).", "r²SCAN+rVV10 relaxation of a slab, 5 runs (72 to 152 atoms): 57 to 688 s each on 16 vCPUs (AMD EPYC, Intel Xeon).", "r²SCAN+rVV10 levels of a slab (152 atoms): 104 s on 16 vCPUs (Intel Xeon)."]}